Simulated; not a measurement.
{"formula": "Fe2Al", "space_group": "I4/mmm", "property": "plasma frequency and Fermi velocity", "method": {"name": "r²SCAN", "program": "The DFT code and BoltzTraP2 26.3.1", "known_error": "In our tests on 28 metals, its plasma frequencies missed the measured ones by 13% in the median and were mostly too high, most of all in the magnets Fe and FeSn, at 1.7 and 2.6 times the measured."}, "notes": ["BoltzTraP2 interpolated the bands from 444 irreducible k-points. The sums over the Fermi surface are at 300 K, without spin–orbit coupling. The plasma frequency is Drude's, unscreened. All electrons are taken to have one mean free path λ, which isn't calculated. Correlations that make electrons heavier are left out.", "These are the figures of the magnetic order that is given, and can change much with that order.", "The remaining notes are on the crystal's structure and ground state.", "r²SCAN puts the magnetic metals Cr, Fe and Co too low in energy beside many of their compounds, so one that has been made can seem unstable, most of all where that element is among its competing phases.", "r²SCAN can give a metal moments that are too large, or that the real one lacks, and can choose the wrong order."], "structure": {"cell": {"a": 3.019, "c": 8.164}, "sites": [["Fe", "4e", 0, 0, 0.3253], ["Al", "2a", 0, 0, 0]], "relaxed_in": "r²SCAN", "starting_structure": "a calculated one from the Alexandria database"}, "values": {"plasma_frequency_eV": 6.33, "rms_fermi_velocity_1e5_m_per_s": 6.92, "resistivity_times_mean_free_path_1e-16_ohm_m2": 9.88, "lowest_plasma_frequency_eV": 6.07, "highest_plasma_frequency_eV": 6.81, "resistivity_times_mean_free_path_along_best_axis_1e-16_ohm_m2": 8.43, "resistivity_times_mean_free_path_along_worst_axis_1e-16_ohm_m2": 10.8, "spin_polarisation_of_current_percent": 70}, "ground_state": {"method": "r²SCAN", "program": "dft", "energy_above_hull_meV_per_atom": 27, "magnetic_order": "ferromagnetic"}, "notes_on_the_results": {"notes": ["The plasma frequency is 6.07 eV in the ab plane and 6.81 along c, with a root mean square of 6.33.", "The resistivity times λ is 10.8 × 10⁻¹⁶ Ω m² in the ab plane and 8.43 along c, with a harmonic mean of 9.88.", "The mean plasma frequency is 5.84 eV for the majority spin and 2.43 eV for the minority spin, which add in squares. In these sums the two spins have 0.16 and 0.23 states per eV and atom, with root-mean-square velocities of 9.99 and 3.46 × 10⁵ m/s. With one relaxation time, the current's spin polarisation is 70%, in favour of the majority spin.", "The remaining notes are on the crystal's structure and ground state.", "The crystal lies 27 meV per atom above another structure of this formula, one from Alexandria in space group P-3m1."]}, "run_times": {"this_property": ["r²SCAN single point with band energies, 2 runs (3 atoms, 6,561 k-points, spin-polarised): 23 s (bands at 180 k-points) and 26 s (bands at 320 k-points) on 4 vCPUs (AMD EPYC).", "r²SCAN single point with band energies (3 atoms, 6,561 k-points, bands at 444 k-points, spin-polarised): 11 s on 16 vCPUs (AMD EPYC).", "BoltzTraP2, band interpolation and Boltzmann transport, 2 runs (3 atoms, 7 bands): 12 s (180 irreducible k-points) and 13 s (444 irreducible k-points) on 4 vCPUs (Intel Xeon).", "Together these used 7.9 vCPU-minutes."]}}